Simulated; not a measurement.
{"formula": "InIrSe3", "space_group": "C2/m", "property": "Mössbauer parameters", "of": {"nucleus": "193Ir"}, "method": {"name": "r²SCAN", "program": "dft", "known_error": "These runs use's own PAW data, which differ from the ground state's."}, "notes": ["Spin–orbit coupling is left out, which can move the gradients at and beside In and Ir. In our tests it moved some heavy elements' by next to nothing, and Bi's in Bi₂Se₃ by over half."], "values": {"sites": {"Ir": {"isomer_shift_mm_per_s": -1.01, "quadrupole_splitting_mm_per_s": -0.9, "Vzz_1e21_V_per_m2": -5.52, "asymmetry": 0.61, "Vzz_axis": "towards a neighbouring Se"}}}, "structure": {"cell": {"a": 6.688, "b": 11.527, "c": 6.547, "beta": 113.22}, "sites": [["In", "4i", 0.137, 0, 0.3041], ["Ir", "4g", 0, 0.331, 0], ["Se", "4i", 0.2828, 0, 0.7694], ["Se", "8j", 0.2136, 0.303, 0.7634]], "relaxed_in": "r²SCAN", "starting_structure": "a calculated one from the Alexandria database"}, "ground_state": {"method": "r²SCAN", "program": "dft", "energy_above_hull_meV_per_atom": 39, "magnetic_order": "none"}, "notes_on_the_results": {"notes": ["The parameters are for atoms at rest. Velocities are for the γ ray of 73 keV. The splitting has the sign of eQVzz, for the ground level's tabulated quadrupole moment Q of +751 mb (Stone, IAEA, INDC(NDS)-0833, 2021).", "By Löwdin's projections in the DFT code, Ir's d orbitals hold 7.92 electrons, and dxy + dx²−y² − (dxz + dyz)/2 − dz² is −0.01, with z along the axis of Vzz. These counts move charge from anions to cations, so they compare only between sites with like neighbours, and to about 0.03 electron. A positive imbalance makes Vzz more positive, but uneven p orbitals, which aren't counted, often outweigh it.", "The isomer shift is against Ir metal, from the density at the nucleus by a straight line that is fitted to the measured shifts of 7 sites. So few sites make the known error itself unsure, and five of them are complex ions, which we calculated in salts of our own choice.", "The remaining notes are on the crystal's structure and ground state.", "At its size, the gap in r²SCAN is typically 20 to 40% too narrow, by our tests, and can be under half the real one."]}, "run_times": {"this_property": ["r²SCAN single point with electric field gradients (10 atoms, 180 k-points): 76 s on 4 vCPUs (Intel Xeon).", "r²SCAN single point (10 atoms, 180 k-points): 30 s on 4 vCPUs (AMD EPYC).", "Together these used 7.1 vCPU-minutes."]}}